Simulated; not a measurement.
{"material": "TaC on ZnTe(110)", "family": "semiconductors under one contact", "design": {"semiconductor": "ZnTe", "face": "(110)", "contact": "TaC"}, "name": "TaC on ZnTe(110)", "semiconductor": "ZnTe", "semiconductor_face": "(110)", "contact": "TaC", "contact_structure": "rock salt", "contact_space_group": "Fm-3m", "spin": "none, so any magnetic order is left out", "terminating_element": null, "segregated_element": null, "method": "Periodic cells of alternating semiconductor and contact, each with two interfaces and its own orientation of the contact, which takes the strain. The learned potential PET-MAD chose each cell's endings and arrangement. Our DFT code then relaxed all but the semiconductor's middle in r²SCAN (PAW, 480 eV). A barrier joins r²SCAN's Fermi level to the bulk's HSE06 band edges through the electrostatic potential in that middle, with spin–orbit coupling in the valence edge. It and the interface energy are means of the cell's two interfaces. The interface energy is against the bulk semiconductor and the strained contact, whose strain energy is the learned potential's, at the chemical potentials given, which are in the middle of any range that is left free, and against the pure element for any added atoms. That with no reservoir has each cell at the potentials that favour it least, of those that the two crystals allow. A relaxation has settled once its forces are under 0.12 eV/Å and the next step promises under 0.03 eV, or once they are under 0.35 eV/Å and two steps have gained under 0.03 eV.", "check_against_measurements": {"summary": "The calculated electron barriers were compared with 84 published values, for cleanly laid metals and a few silicides on 16 semiconductors, and their difference between two semiconductors under one contact was 0.42 eV off (root mean square), or 0.38 eV without two partly finished cases. Diamond, SiC, GaN and ZnO were then set aside, as their barriers had been 0.6 to 1.2 eV off in separate checks of changing the contact, and on the other eleven it was 0.30 eV off, against 0.58 eV for predicting none, with barriers that were 0.16 eV too low on average, and nearly 0.4 eV on ZnS, ZnTe and CdTe. The difference between two contacts on one III–V crystal was worse than predicting none, and so was that between two nitrides or other such compounds on Si or Ge. On Ge, counting a later comparison, six of the seven contacts that were calculated under 0.35 eV measure 0.49 to 0.60. The ordered alloys, InAs, GaSb, AlSb, AlP, BP, BAs, BeTe, CdSe, the polar faces of CdS, compound contacts on any of these but Si and Ge, hole barriers, interface energies and the effect of changing the face are unchecked.", "properties": {"electron barrier": {"bar": "missed, with an error in a change of 0.42 eV, against a bar of 0.40 and 1.50 for predicting no change, once two partly finished cases are counted", "least_change_taken_as_resolved": "0.45 eV"}}, "failed": {"a barrier's change between two contacts on one III–V crystal": "an error in a change of 0.22 eV, against a bar of 0.40 and 0.17 for predicting no change", "a barrier's change between two nitrides or other such compounds on Si or Ge": "an error in a change of 0.36 eV, against a bar of 0.40 and 0.26 for predicting no change"}}, "notes": ["with one cell, the barrier is that of the arrangement found, and another search could give a different one", "every interface is clean and at 0 K; the search lets the outer 3 to 4 Å of each crystal mix, which for a reactive metal can take up most or all of the contact, as that may be only 11 Å thick", "the search is short and can miss the lowest arrangement, and the barriers have no image lowering or band bending", "the k-mesh is shifted to leave out the zone's centre, so states at a band's very edge aren't sampled; a negative barrier means that the Fermi level lies in the band, and its size is rough", "VASP supplied the band edges' small steps from the k-mesh to the true extrema, and the spin–orbit shift"], "electron_barrier_eV": 1.33, "hole_barrier_eV": 0.63, "hse06_band_gap_eV": 1.96, "interface_energy_J_per_m2": 1.49, "interface_energy_with_no_reservoir_J_per_m2": 1.88, "values_are": "means over the cells", "cells_without_a_result": 0, "barrier_standard_error_eV": 0.14, "barrier_standard_error_is": "from the 0.14 eV by which such a contact's cells usually scatter", "chemical_potentials_against_the_elements_eV": {"Zn": -0.57, "Te": -0.57, "Ta": -0.74, "C": -0.74}, "cells": [{"contact_face": "(100)", "contact_strains_percent": [2.8, -3.1], "area_angstrom2": 79.3, "formula": "C45Ta48Te36Zn33", "electron_barrier_eV": 1.33, "hole_barrier_eV": 0.63, "interface_energy_J_per_m2": 1.49, "k_mesh": [4, 2, 1], "largest_force_eV_per_angstrom": 0.112, "relaxation_settled": true, "thickest_mixed_layer_angstrom": 0.0, "contact_atoms": 93, "contact_atoms_over_3.6_angstrom_from_the_semiconductors": 66, "structure_from_the_learned_potential": {"lattice_angstrom": [[0.0, 6.115, 0.0], [-12.971, 0.0, 0.0], [-4.23, 2.254, 39.88]], "species": ["C", "C", "C", "C", "C", "C", "C", "C", "Ta", "Ta", "Ta", "Ta", "Ta", "Ta", "Ta", "Ta", "Ta", "Ta", "Ta", "Ta", "Ta", "Ta", "Ta", "Ta", "C", "C", "C", "C", "C", "C", "C", "Te", "Zn", "Zn", "Te", "Te", "Te", "Te", "Te", "Zn", "Zn", "Zn", "Zn", "Zn", "Zn", "Te", "Te", "Te", "Te", "Te", "Te", "Zn", "Zn", "Zn", "Te", "Te", "Te", "Zn", "Zn", "Zn", "Te", "Te", "Te", "Zn", "Zn", "Zn", "Te", "Te", "Te", "Zn", "Zn", "Zn", "Te", "Te", "Te", "Zn", "Zn", "Zn", "Te", "Te", "Te", "Zn", "Zn", "Zn", "Te", "Te", "Te", "Zn", "Zn", "Zn", "Zn", "Zn", "Zn", "Te", "Te", "Te", "Te", "Zn", "Te", "Te", "C", "C", "C", "C", "C", "C", "Ta", "Ta", "Ta", "Ta", "Ta", "Ta", "Ta", "Ta", "Ta", "Ta", "Ta", "Ta", "Ta", "Ta", "Ta", "Ta", "C", "C", "C", "C", "C", "C", "C", "C", "C", "C", "C", "C", "C", "C", "C", "C", "Ta", "Ta", "Ta", "Ta", "Ta", "Ta", "Ta", "Ta", "C", "C", "C", "C", "C", "C", "C", "C", "Ta", "Ta", "Ta", "Ta", "Ta", "Ta", "Ta", "Ta"], "cartesian_positions_angstrom": [[-2.813, 4.359, -16.533], [-12.535, 4.357, -16.55], [-9.282, 4.358, -16.53], [-9.294, 1.292, -16.533], [-6.038, 4.36, -16.506], [-6.06, 1.295, -16.508], [-2.791, 1.3, -16.511], [-12.526, 1.297, -16.544], [-10.909, 2.827, -16.69], [-1.2, 5.908, -16.641], [-1.179, 2.809, -16.613], [-7.654, 5.897, -16.603], [-4.426, 2.78, -16.574], [-7.676, 2.811, -16.58], [-10.907, 5.881, -16.57], [-4.422, 5.936, -16.556], [-2.787, 4.352, -14.482], [-6.029, 4.34, -14.449], [-12.589, 4.391, -14.469], [-9.269, 1.262, -14.444], [-9.26, 4.372, -14.442], [-12.583, 1.258, -14.448], [-6.055, 1.351, -14.347], [-2.794, 1.348, -14.324], [-1.142, 5.867, -14.34], [-1.174, 2.861, -14.319], [-7.67, 2.84, -14.283], [-4.419, 2.849, -14.259], [-10.933, 5.876, -14.279], [-7.702, 5.871, -14.183], [-4.412, 5.875, -14.126], [-10.908, 2.792, -12.576], [-8.041, 5.746, -12.079], [-4.208, 6.077, -11.936], [-2.022, 1.305, -11.57], [-6.328, 1.451, -11.465], [-0.042, 4.705, -9.885], [-8.678, 4.584, -9.792], [-4.29, 4.554, -9.743], [-2.094, 3.098, -9.658], [-6.468, 3.189, -9.472], [-10.965, 3.261, -9.489], [-0.034, 6.03, -7.629], [-4.273, 6.11, -7.582], [-8.651, 6.128, -7.569], [-10.828, 1.494, -7.583], [-2.14, 1.525, -7.53], [-6.476, 1.492, -7.502], [0.0, 4.586, -5.405], [-8.647, 4.586, -5.405], [-4.324, 4.586, -5.405], [-10.809, 3.057, -5.405], [-6.486, 3.057, -5.405], [-2.162, 3.057, -5.405], [-10.809, 1.529, -3.243], [-6.486, 1.529, -3.243], [-2.162, 1.529, -3.243], [-8.647, 0.0, -3.243], [-4.324, 0.0, -3.243], [0.0, 0.0, -3.243], [-8.647, 4.586, -1.081], [-4.324, 4.586, -1.081], [0.0, 4.586, -1.081], [-6.486, 3.057, -1.081], [-2.162, 3.057, -1.081], [-10.809, 3.057, -1.081], [-6.486, 1.529, 1.081], [-2.162, 1.529, 1.081], [-10.809, 1.529, 1.081], [-4.324, 0.0, 1.081], [0.0, 0.0, 1.081], [-8.647, 0.0, 1.081], [-4.324, 4.586, 3.243], [0.0, 4.586, 3.243], [-8.647, 4.586, 3.243], [-2.162, 3.057, 3.243], [-10.809, 3.057, 3.243], [-6.486, 3.057, 3.243], [-2.162, 1.529, 5.405], [-10.809, 1.529, 5.405], [-6.486, 1.529, 5.405], [0.0, 0.0, 5.405], [-8.647, 0.0, 5.405], [-4.324, 0.0, 5.405], [-12.96, 4.502, 7.501], [-4.335, 4.54, 7.556], [-8.652, 4.613, 7.552], [-6.536, 3.057, 7.603], [-2.162, 2.996, 7.62], [-10.759, 2.997, 7.628], [-12.9, 0.339, 9.163], [-4.277, 0.363, 9.255], [-8.717, 0.172, 9.601], [-2.106, 1.555, 9.838], [-6.48, 1.612, 9.873], [-10.845, 1.663, 9.879], [-8.9, 4.612, 11.594], [-6.846, 3.215, 12.104], [-3.949, 3.598, 12.556], [-0.375, 3.585, 12.656], [-7.044, 3.542, 14.293], [-10.286, 0.514, 14.361], [-0.56, 0.512, 14.346], [-3.783, 0.511, 14.333], [-7.027, 0.506, 14.356], [-10.271, 3.547, 14.407], [-8.665, 5.096, 14.428], [-2.171, 1.98, 14.439], [-2.17, 5.153, 14.442], [-5.475, 5.146, 14.509], [-5.476, 1.981, 14.516], [-11.807, 1.999, 14.536], [-11.822, 5.136, 14.535], [-8.671, 2.032, 14.57], [-7.023, 3.577, 16.659], [-3.779, 0.503, 16.617], [-0.566, 0.504, 16.628], [-10.28, 3.58, 16.691], [-7.058, 0.476, 16.691], [-3.768, 3.558, 16.7], [-10.246, 0.478, 16.713], [-0.568, 3.56, 16.717], [-2.168, 2.032, 16.554], [-2.17, 5.09, 16.556], [-8.652, 5.071, 16.611], [-5.402, 5.088, 16.592], [-5.417, 2.028, 16.594], [-11.896, 2.027, 16.617], [-8.65, 2.041, 16.631], [-11.907, 5.092, 16.618], [-7.036, 3.556, 18.879], [-3.79, 3.557, 18.854], [-0.549, 3.556, 18.87], [-10.276, 3.556, 18.91], [-7.039, 0.499, 18.899], [-3.794, 0.501, 18.858], [-0.544, 0.502, 18.869], [-10.275, 0.5, 18.919], [-5.422, 5.092, 18.807], [-2.169, 5.101, 18.809], [-11.886, 5.089, 18.826], [-8.658, 5.083, 18.835], [-5.417, 2.024, 18.804], [-2.17, 2.016, 18.799], [-11.89, 2.026, 18.825], [-8.657, 2.027, 18.841], [-5.415, 2.027, 21.037], [-2.168, 2.025, 21.056], [-11.892, 2.025, 21.077], [-8.653, 2.027, 21.096], [-5.41, 5.084, 21.048], [-2.17, 5.085, 21.044], [-11.898, 5.085, 21.07], [-8.651, 5.084, 21.076], [-3.797, 3.549, 21.104], [-0.54, 3.551, 21.122], [-10.27, 3.56, 21.154], [-7.036, 3.559, 21.131], [-3.795, 0.505, 21.119], [-0.54, 0.501, 21.131], [-10.27, 0.492, 21.162], [-7.032, 0.496, 21.144]]}, "structure_relaxed_in_r2scan": {"lattice_angstrom": [[0.0, 6.115, 0.0], [-12.971, 0.0, 0.0], [-4.242, 2.314, 39.878]], "species": ["C", "C", "C", "C", "C", "C", "C", "C", "Ta", "Ta", "Ta", "Ta", "Ta", "Ta", "Ta", "Ta", "Ta", "Ta", "Ta", "Ta", "Ta", "Ta", "Ta", "Ta", "C", "C", "C", "C", "C", "C", "C", "Te", "Zn", "Zn", "Te", "Te", "Te", "Te", "Te", "Zn", "Zn", "Zn", "Zn", "Zn", "Zn", "Te", "Te", "Te", "Te", "Te", "Te", "Zn", "Zn", "Zn", "Te", "Te", "Te", "Zn", "Zn", "Zn", "Te", "Te", "Te", "Zn", "Zn", "Zn", "Te", "Te", "Te", "Zn", "Zn", "Zn", "Te", "Te", "Te", "Zn", "Zn", "Zn", "Te", "Te", "Te", "Zn", "Zn", "Zn", "Te", "Te", "Te", "Zn", "Zn", "Zn", "Zn", "Zn", "Zn", "Te", "Te", "Te", "Te", "Zn", "Te", "Te", "C", "C", "C", "C", "C", "C", "Ta", "Ta", "Ta", "Ta", "Ta", "Ta", "Ta", "Ta", "Ta", "Ta", "Ta", "Ta", "Ta", "Ta", "Ta", "Ta", "C", "C", "C", "C", "C", "C", "C", "C", "C", "C", "C", "C", "C", "C", "C", "C", "Ta", "Ta", "Ta", "Ta", "Ta", "Ta", "Ta", "Ta", "C", "C", "C", "C", "C", "C", "C", "C", "Ta", "Ta", "Ta", "Ta", "Ta", "Ta", "Ta", "Ta"], "cartesian_positions_angstrom": [[-2.79, 4.363, -16.532], [-12.519, 4.365, -16.566], [-9.278, 4.365, -16.552], [-9.28, 1.295, -16.56], [-6.026, 4.362, -16.53], [-6.04, 1.309, -16.555], [-2.778, 1.31, -16.545], [-12.514, 1.296, -16.565], [-10.893, 2.823, -16.606], [-1.17, 5.909, -16.637], [-1.174, 2.801, -16.606], [-7.658, 5.898, -16.61], [-4.403, 2.798, -16.596], [-7.668, 2.802, -16.592], [-10.891, 5.912, -16.572], [-4.398, 5.937, -16.59], [-2.77, 4.355, -14.469], [-6.024, 4.354, -14.468], [-12.569, 4.396, -14.465], [-9.239, 1.268, -14.443], [-9.231, 4.391, -14.426], [-12.568, 1.27, -14.448], [-6.031, 1.341, -14.41], [-2.765, 1.334, -14.38], [-1.119, 5.87, -14.386], [-1.158, 2.866, -14.356], [-7.642, 2.851, -14.337], [-4.399, 2.85, -14.341], [-10.937, 5.876, -14.316], [-7.674, 5.875, -14.284], [-4.395, 5.874, -14.179], [-10.849, 2.756, -12.56], [-8.266, 5.87, -12.069], [-4.233, 6.148, -11.923], [-2.005, 1.298, -11.569], [-6.393, 1.451, -11.509], [-0.039, 4.709, -9.894], [-8.666, 4.599, -9.751], [-4.304, 4.554, -9.751], [-2.111, 3.106, -9.685], [-6.474, 3.165, -9.491], [-10.936, 3.282, -9.485], [-0.045, 6.03, -7.638], [-4.271, 6.111, -7.598], [-8.656, 6.14, -7.563], [-10.837, 1.499, -7.584], [-2.142, 1.536, -7.541], [-6.474, 1.493, -7.497], [0.0, 4.586, -5.405], [-8.647, 4.586, -5.405], [-4.324, 4.586, -5.405], [-10.809, 3.057, -5.405], [-6.486, 3.057, -5.405], [-2.162, 3.057, -5.405], [-10.809, 1.529, -3.243], [-6.486, 1.529, -3.243], [-2.162, 1.529, -3.243], [-8.647, 0.0, -3.243], [-4.324, 0.0, -3.243], [0.0, 0.0, -3.243], [-8.647, 4.586, -1.081], [-4.324, 4.586, -1.081], [0.0, 4.586, -1.081], [-6.486, 3.057, -1.081], [-2.162, 3.057, -1.081], [-10.809, 3.057, -1.081], [-6.486, 1.529, 1.081], [-2.162, 1.529, 1.081], [-10.809, 1.529, 1.081], [-4.324, 0.0, 1.081], [0.0, 0.0, 1.081], [-8.647, 0.0, 1.081], [-4.324, 4.586, 3.243], [0.0, 4.586, 3.243], [-8.647, 4.586, 3.243], [-2.162, 3.057, 3.243], [-10.809, 3.057, 3.243], [-6.486, 3.057, 3.243], [-2.162, 1.529, 5.405], [-10.809, 1.529, 5.405], [-6.486, 1.529, 5.405], [0.0, 0.0, 5.405], [-8.647, 0.0, 5.405], [-4.324, 0.0, 5.405], [-12.964, 4.496, 7.502], [-4.332, 4.526, 7.543], [-8.658, 4.608, 7.551], [-6.546, 3.046, 7.614], [-2.161, 2.981, 7.638], [-10.761, 2.987, 7.64], [-12.92, 0.338, 9.156], [-4.28, 0.347, 9.239], [-8.706, 0.152, 9.621], [-2.123, 1.55, 9.863], [-6.475, 1.595, 9.866], [-10.848, 1.64, 9.881], [-8.901, 4.595, 11.606], [-6.802, 3.27, 12.096], [-4.006, 3.658, 12.58], [-0.395, 3.646, 12.698], [-7.042, 3.604, 14.37], [-10.287, 0.566, 14.399], [-0.572, 0.568, 14.335], [-3.773, 0.56, 14.326], [-7.021, 0.553, 14.404], [-10.266, 3.601, 14.448], [-8.664, 5.147, 14.464], [-2.178, 2.023, 14.457], [-2.169, 5.227, 14.459], [-5.481, 5.185, 14.528], [-5.476, 2.025, 14.517], [-11.811, 2.051, 14.537], [-11.818, 5.184, 14.544], [-8.669, 2.083, 14.55], [-7.026, 3.626, 16.66], [-3.789, 0.547, 16.641], [-0.538, 0.554, 16.648], [-10.273, 3.632, 16.681], [-7.028, 0.544, 16.705], [-3.774, 3.616, 16.663], [-10.268, 0.544, 16.711], [-0.56, 3.617, 16.679], [-2.167, 2.082, 16.586], [-2.162, 5.149, 16.591], [-8.645, 5.14, 16.645], [-5.4, 5.141, 16.626], [-5.409, 2.085, 16.616], [-11.892, 2.087, 16.63], [-8.647, 2.087, 16.626], [-11.904, 5.144, 16.634], [-7.039, 3.612, 18.873], [-3.785, 3.612, 18.836], [-0.541, 3.614, 18.842], [-10.261, 3.612, 18.894], [-7.04, 0.56, 18.898], [-3.791, 0.56, 18.862], [-0.541, 0.56, 18.87], [-10.258, 0.56, 18.907], [-5.401, 5.132, 18.829], [-2.168, 5.15, 18.811], [-11.883, 5.139, 18.834], [-8.649, 5.133, 18.869], [-5.407, 2.091, 18.835], [-2.172, 2.091, 18.808], [-11.886, 2.09, 18.838], [-8.659, 2.096, 18.869], [-5.404, 2.084, 21.045], [-2.167, 2.081, 21.06], [-11.891, 2.082, 21.076], [-8.652, 2.081, 21.079], [-5.406, 5.153, 21.056], [-2.164, 5.148, 21.079], [-11.89, 5.152, 21.072], [-8.654, 5.152, 21.079], [-3.784, 3.624, 21.108], [-0.55, 3.614, 21.106], [-10.284, 3.622, 21.114], [-7.026, 3.618, 21.096], [-3.774, 0.562, 21.105], [-0.546, 0.552, 21.103], [-10.274, 0.554, 21.112], [-7.018, 0.549, 21.097]]}}], "notes_on_the_results": {"notes": ["the search could add or remove atoms at the chemical potentials given, as if from a reservoir, and the interface energy includes what that gained; had the two crystals been their only source, with pure elements left over, the same cells would give 1.88 J/m², or less if those elements reacted in turn", "the calculated gap is 0.2 to 0.4 eV narrower than the measured one"]}, "run_times": ["structure search with the learned potential PET-MAD, 3 runs (109 to 172 atoms): 693 to 965 s each on 16 vCPUs (AMD EPYC).", "r²SCAN relaxation in our DFT code (162 atoms): 562 s on 16 vCPUs (AMD EPYC).", "r²SCAN single point in our DFT code (162 atoms): 734 s on 16 vCPUs (AMD EPYC)."]}